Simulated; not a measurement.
{"material": "amorphous Si₆₂Al₃₁Ge₇ oxide", "family": "silicate glasses and oxynitrides", "design": {"base": "Si", "second": "Al", "second_percent": 31, "third": "Ge", "third_percent": 7, "fourth": null, "fourth_percent": 0, "nitrogen": 0}, "nominal_atomic_percent": {"Al": 10.9, "Ge": 2.46, "O": 64.85, "Si": 21.79}, "method": "One cell of this glass, which learned potentials quenched from the melt and DFT then relaxed. One cell's values scatter about the glass's. Springs kept the hot anions from pairing. So fast a quench leaves more disorder than a real glass has, and the composition may really crystallise or unmix. VASP then calculated the cells in r²SCAN+rVV10 at one k-point, without spin. A cell counts as relaxed if no force is over 0.15 eV/Å. A learned potential proposes how the ions follow a strain or a field, and directions in which it slides are pinned. That can leave one cell's modulus a fifth too high. The moduli are Voigt's averages, an upper bound. Neighbours are counted within 1.32 times the cation's usual distance to its three nearest anions, and their means are over the cations. The mean bond length averages each kind of bond's median. The formation energy is from the elements' crystals and molecules, whose runs had their own cutoff and k-meshes, with no correction. The electrons' responses are plain r²SCAN's. The spectrum is of independent electrons on a finer mesh, with the empty bands raised by HSE06's shift. Tauc's line is fitted where α is 30,000 to 200,000 per cm, and no gap is given where it ends well below the cells' lowest transitions. The index is at 633 nm, from ε∞ in a finite field, with that spectrum's dispersion.", "check_against_measurements": {"summary": "Against measurements on dense films and bulk glasses of oxides and oxynitrides, this method's mean error, and its root-mean-square error in a change, were: density 1% low and 5% (45 cases); Young's modulus 18% low and 21% (29 cases); index 1% high and 3% (34 cases); dielectric constant κ 3% low and 37% (76 cases); Tauc gap 13% low and 23% (31 cases, and 1 with no value). Over amorphous materials of all sorts, they were 1% high and 2% for 50 bond lengths, and 1% high and 13% for 53 coordination numbers. No formation energy or thermal conductivity was compared.", "properties": {"density": {"bar": "met", "least_change_taken_as_resolved": "12%"}, "Young's modulus": {"bar": "missed, with an error in a change of 21% (23% among films), against a bar of 11% and 64% for predicting no change", "least_change_taken_as_resolved": "26%"}, "refractive index": {"bar": "missed, with an error in a change of 4.1% among films, against a bar of 3.5% and 19% for predicting no change", "least_change_taken_as_resolved": "7%"}, "dielectric constant κ": {"bar": "missed, with an error in a change of 37% (45% among films), against a bar of 15% and 90% for predicting no change", "least_change_taken_as_resolved": "45%"}, "Tauc gap": {"bar": "missed, with an error in a change of 23%, against a bar of 9% and 39% for predicting no change", "least_change_taken_as_resolved": "26%"}, "mean bond length": {"bar": "missed, with an error in a change of 2.7% among films, against a bar of 2% and 22% for predicting no change", "least_change_taken_as_resolved": "4%"}, "mean coordination number": {"bar": "missed, with an error in a change of 13% (15% among films), against a bar of 10% and 69% for predicting no change", "least_change_taken_as_resolved": "17%"}}}, "atoms_in_the_cell": {"Al": 10, "Ge": 3, "O": 63, "Si": 21}, "density_g_per_cm3": 2.566, "youngs_modulus_gpa": 73.851, "mean_coordination": 4.029, "mean_bond_length_angstrom": 1.668, "formation_energy_ev_per_atom": -2.875, "bulk_modulus_gpa": 47.855, "shear_modulus_gpa": 29.712, "failures": [], "structure_from_the_learned_potential": {"cubic_cell_side_angstrom": 11.072, "positions_angstrom": {"Al": [[9.68, 8.795, 0.3], [0.448, 4.12, 9.16], [5.684, 5.224, 0.571], [3.22, 6.261, 5.785], [3.81, 9.399, 6.913], [6.179, 5.791, 3.053], [5.258, 7.368, 9.463], [1.735, 4.561, 3.554], [5.523, 3.146, 7.113], [4.634, 8.173, 1.66]], "Ge": [[6.877, 1.293, 9.272], [5.047, 9.987, 10.077], [7.795, 6.605, 9.292]], "O": [[1.549, 11.005, 10.412], [6.74, 7.776, 8.584], [2.932, 8.266, 2.001], [4.438, 4.091, 0.24], [5.156, 8.432, 10.962], [1.064, 8.115, 4.031], [10.723, 6.294, 5.578], [6.593, 10.689, 9.769], [3.439, 6.997, 4.272], [9.511, 8.264, 4.581], [3.902, 6.332, 9.297], [10.283, 9.744, 10.095], [6.398, 5.952, 10.231], [5.178, 4.805, 4.059], [1.436, 1.081, 3.809], [2.462, 1.4, 1.441], [2.185, 4.295, 9.052], [10.337, 2.302, 4.817], [8.792, 9.751, 1.405], [5.189, 6.473, 1.73], [6.221, 1.663, 7.733], [4.634, 3.685, 8.713], [4.432, 9.22, 8.599], [8.915, 3.707, 3.12], [5.953, 2.192, 10.47], [2.422, 10.44, 6.712], [4.022, 10.79, 0.153], [10.889, 7.651, 0.82], [7.508, 6.712, 3.566], [0.259, 10.901, 8.067], [8.662, 3.312, 0.386], [0.438, 8.657, 6.526], [7.695, 2.066, 4.708], [8.945, 7.218, 10.507], [3.121, 3.216, 3.493], [1.694, 5.98, 2.648], [4.695, 9.361, 5.496], [5.585, 2.366, 3.147], [11.033, 10.933, 5.474], [4.649, 2.758, 5.66], [1.079, 6.329, 7.652], [0.873, 3.337, 2.645], [7.933, 6.69, 6.104], [10.043, 0.26, 3.126], [3.818, 5.203, 6.966], [1.417, 8.747, 8.964], [10.866, 2.721, 9.977], [7.141, 8.943, 4.957], [9.778, 1.03, 0.676], [5.481, 9.019, 2.886], [2.913, 7.793, 6.856], [6.56, 4.498, 6.916], [8.859, 4.241, 5.745], [6.959, 4.72, 1.743], [8.594, 5.47, 8.243], [9.516, 5.52, 1.391], [1.765, 5.033, 5.349], [7.645, 0.925, 2.288], [10.951, 5.457, 10.157], [0.033, 4.09, 7.385], [3.297, 1.93, 10.114], [8.558, 1.621, 9.44], [6.045, 0.1, 4.274]], "Si": [[9.036, 0.196, 1.851], [7.961, 5.196, 6.719], [1.965, 2.169, 2.747], [0.544, 5.273, 6.49], [8.553, 4.27, 1.665], [9.522, 2.184, 10.633], [3.512, 4.974, 8.532], [8.936, 3.095, 4.619], [2.768, 0.744, 11.069], [6.762, 1.329, 3.586], [10.953, 0.914, 4.259], [4.7, 3.274, 4.16], [0.845, 10.405, 6.666], [10.949, 7.811, 5.049], [5.785, 9.584, 4.354], [4.552, 2.94, 10.218], [1.487, 7.855, 7.652], [0.589, 10.127, 9.46], [8.003, 7.621, 4.783], [10.268, 6.313, 0.203], [2.295, 7.381, 3.162]]}}, "structure_relaxed_by_dft": {"cubic_cell_side_angstrom": 11.052, "positions_angstrom": {"Al": [[9.64, 8.77, 0.288], [0.455, 4.108, 9.152], [5.668, 5.206, 0.567], [3.222, 6.26, 5.768], [3.807, 9.379, 6.906], [6.165, 5.783, 3.046], [5.242, 7.369, 9.436], [1.718, 4.567, 3.546], [5.504, 3.145, 7.098], [4.628, 8.154, 1.653]], "Ge": [[6.882, 1.293, 9.243], [5.044, 9.972, 10.07], [7.781, 6.584, 9.275]], "O": [[1.533, 10.992, 10.409], [6.733, 7.764, 8.566], [2.926, 8.265, 1.982], [4.418, 4.074, 0.246], [5.162, 8.414, 10.948], [1.085, 8.118, 4.046], [10.709, 6.287, 5.573], [6.59, 10.671, 9.754], [3.442, 6.972, 4.243], [9.504, 8.257, 4.568], [3.889, 6.33, 9.277], [10.241, 9.726, 10.069], [6.382, 5.929, 10.207], [5.174, 4.798, 4.06], [1.429, 1.075, 3.789], [2.466, 1.424, 1.43], [2.187, 4.279, 9.031], [10.31, 2.279, 4.815], [8.749, 9.719, 1.398], [5.172, 6.454, 1.724], [6.205, 1.662, 7.712], [4.638, 3.686, 8.696], [4.429, 9.19, 8.591], [8.899, 3.68, 3.108], [5.966, 2.197, 10.451], [2.424, 10.419, 6.706], [4.012, 10.762, 0.17], [10.874, 7.652, 0.822], [7.492, 6.696, 3.574], [0.258, 10.894, 8.058], [8.649, 3.309, 0.373], [0.436, 8.641, 6.53], [7.657, 2.072, 4.701], [8.926, 7.201, 10.496], [3.102, 3.228, 3.49], [1.664, 5.986, 2.636], [4.69, 9.321, 5.491], [5.553, 2.365, 3.128], [11.019, 10.888, 5.454], [4.625, 2.744, 5.653], [1.073, 6.319, 7.649], [0.855, 3.343, 2.64], [7.936, 6.694, 6.109], [10.012, 0.24, 3.12], [3.818, 5.197, 6.945], [1.41, 8.736, 8.963], [10.873, 2.706, 9.972], [7.14, 8.944, 4.947], [9.756, 1.02, 0.675], [5.473, 8.993, 2.883], [2.91, 7.777, 6.842], [6.546, 4.495, 6.891], [8.851, 4.243, 5.722], [6.949, 4.719, 1.737], [8.591, 5.442, 8.229], [9.511, 5.511, 1.405], [1.764, 5.029, 5.339], [7.62, 0.926, 2.28], [10.938, 5.444, 10.145], [0.03, 4.075, 7.382], [3.315, 1.901, 10.064], [8.564, 1.618, 9.408], [6.009, 0.107, 4.262]], "Si": [[9.005, 0.184, 1.844], [7.953, 5.188, 6.704], [1.954, 2.178, 2.738], [0.543, 5.261, 6.487], [8.541, 4.26, 1.659], [9.518, 2.177, 10.614], [3.509, 4.967, 8.512], [8.916, 3.081, 4.61], [2.765, 0.746, 11.048], [6.732, 1.333, 3.572], [10.928, 0.895, 4.245], [4.678, 3.272, 4.154], [0.844, 10.39, 6.661], [10.938, 7.807, 5.05], [5.773, 9.568, 4.348], [4.554, 2.932, 10.194], [1.49, 7.841, 7.653], [0.575, 10.116, 9.453], [7.999, 7.618, 4.779], [10.263, 6.303, 0.216], [2.289, 7.381, 3.146]]}}, "run_times": ["melt and quench on the learned potential PET-MAD-S 1.6 (with VASP's single points, to correct its pressure), 6 runs (97 to 102 atoms): 5,372 to 6,376 s each on 4 vCPUs (AMD EPYC, Intel Xeon).", "r²SCAN+rVV10 relaxation in VASP, 6 runs (97 to 102 atoms): 590 to 19,407 s each on 16 vCPUs (AMD EPYC).", "r²SCAN response to a field in VASP, 3 runs (97 to 102 atoms): 1,155 to 2,266 s each on 16 vCPUs (AMD EPYC).", "r²SCAN response to a field in VASP (again, by damped steps, as the Born charges had missed their sum rule), 2 runs (97 to 100 atoms): 2,199 to 2,574 s each on 16 vCPUs (AMD EPYC, Intel Xeon).", "r²SCAN+rVV10 force constants in VASP, 3 runs (97 to 102 atoms): 970 to 1,954 s each on 16 vCPUs (AMD EPYC, Intel Xeon).", "r²SCAN+rVV10 elastic constants in VASP, 6 runs (97 to 102 atoms): 1,712 to 18,947 s each on 16 vCPUs (AMD EPYC, Intel Xeon).", "HSE06 levels in VASP, 4 runs (97 to 102 atoms): 155 to 1,957 s each on 16 vCPUs (AMD EPYC).", "r²SCAN optical spectrum in VASP, 4 runs (97 to 102 atoms): 592 to 1,359 s each on 16 vCPUs (AMD EPYC).", "r²SCAN response to a field in VASP, with no result: 562 s on 16 vCPUs (AMD EPYC)."]}